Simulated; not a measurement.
{"formula": "In4GaBi", "space_group": "Immm", "property": "plasma frequency and Fermi velocity", "method": {"name": "r²SCAN", "program": "The DFT code and BoltzTraP2 26.3.1", "known_error": "In our tests on 28 metals, its plasma frequencies missed the measured ones by 13% in the median and were mostly too high, most of all in the magnets Fe and FeSn, at 1.7 and 2.6 times the measured."}, "notes": ["BoltzTraP2 interpolated the bands from 10610 irreducible k-points. The sums over the Fermi surface are at 300 K, without spin–orbit coupling. The plasma frequency is Drude's, unscreened. All electrons are taken to have one mean free path λ, which isn't calculated. Correlations that make electrons heavier are left out."], "caution": "The crystal's structure or ground state is in some doubt; see the notes after the results.", "structure": {"cell": {"a": 5.237, "b": 7.996, "c": 15.69}, "sites": [["In", "4g", 0, 0.3186, 0], ["In", "4i", 0, 0, 0.1755], ["In", "8l", 0, 0.2344, 0.3694], ["Ga", "4e", 0.2581, 0, 0], ["Bi", "4j", 0.5, 0, 0.2936]], "relaxed_in": "r²SCAN", "starting_structure": "a calculated one from the Alexandria database"}, "values": {"plasma_frequency_eV": 5.46, "rms_fermi_velocity_1e5_m_per_s": 8.88, "resistivity_times_mean_free_path_1e-16_ohm_m2": 15.7, "lowest_plasma_frequency_eV": 4.98, "highest_plasma_frequency_eV": 6.17, "resistivity_times_mean_free_path_along_best_axis_1e-16_ohm_m2": 13.0, "resistivity_times_mean_free_path_along_worst_axis_1e-16_ohm_m2": 18.3}, "ground_state": {"method": "r²SCAN", "program": "dft", "energy_above_hull_meV_per_atom": 99, "magnetic_order": "none"}, "notes_on_the_results": {"notes": ["The plasma frequency is 6.17 eV along a, 5.17 along c and 4.98 along b, with a root mean square of 5.46. On their own k-mesh, these sums have 0.40 states per eV and atom at the Fermi level.", "The resistivity times λ is 13.0 × 10⁻¹⁶ Ω m² along a, 16.8 along c and 18.3 along b, with a harmonic mean of 15.7.", "The remaining notes are on the crystal's structure and ground state.", "The crystal's relaxation began in space group C2/m with 12 atoms in the primitive cell, and ended within 0.03 Å of the higher symmetry of space group Immm.", "Started from a learned potential's guess instead, DFT relaxes the crystal into another form, with space group C2/m and 27.34 Å³ per atom, which is 20 meV per atom lower, and which the energy above the hull doesn't count."]}, "run_times": {"this_property": ["r²SCAN single point with band energies, 16 runs (12 atoms, 135 k-points): from 23 s (bands at 70 k-points) to 3.0 min (bands at 2,008 k-points) on 16 vCPUs (Intel Xeon), summing to 21 min.", "BoltzTraP2, band interpolation and Boltzmann transport, 4 runs (12 atoms, 6 bands): from 5 s (70 irreducible k-points) to 24 s (1,364 irreducible k-points) on 4 vCPUs (AMD EPYC), summing to 49 s.", "BoltzTraP2, band interpolation and Boltzmann transport, 2 runs (12 atoms, 6 bands): 36 s (4,016 irreducible k-points) and 4.8 min (10,610 irreducible k-points) on 32 vCPUs.", "Together these used 8.5 vCPU-hours."]}}